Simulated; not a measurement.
{"formula": "SrPdSn3", "space_group": "I4mm", "property": "surface energy and work function", "of": {"face": "(0 0 1)", "terminations": ["half a plane of Sr, with Sn at 0.96 Å beneath it as cut", "half a plane of Sr, with Pd at 1.65 Å beneath it as cut"]}, "method": {"name": "r²SCAN on a slab", "program": "dft", "known_error": "In our r²SCAN tests, work functions were 0.2 eV too low on average and up to 0.7 (37 faces of 16 crystals), and five elements' mean surface energies within 21% of measurement; compounds' are untested."}, "notes": ["The surface stress is rough: in our test on one face of a metal, it went from 0.8 to 1.9 N/m with the mesh and the thickness.", "The cut leaves half of one plane on each side, and a face that ends in a whole plane can have very different values.", "The cut breaks 25.7 Sr–Sn (3.55 to 3.72 Å), 8.6 Sr–Pd (3.79 Å) and 4.3 Pd–Sn (2.61 Å) bonds per nm², for the two new faces together.", "The slab's two sides differ, so its energy and stress are their means, and any pair of numbers is in the order of the terminations.", "The slab is bare and stoichiometric. A learned potential (PET-OMat) chose its cut and starting positions, from which r²SCAN relaxed it, with its middle held. A reconstruction may have been missed, and no other thickness was tried.", "The values leave out spin–orbit coupling."], "structure": {"cell": {"a": 4.831, "c": 11.286}, "sites": [["Sr", "2a", 0, 0, 0], ["Pd", "2a", 0, 0, 0.3535], ["Sn", "2a", 0, 0, 0.585], ["Sn", "4b", 0, 0.5, 0.2498]], "relaxed_in": "r²SCAN", "starting_structure": "a measured one from the Crystallography Open Database", "slab": {"atoms": 30, "thickness_A": 16.9, "surface_cell": {"a": 4.83, "b": 9.66, "gamma": 90.0}}}, "values": {"mean_surface_energy_J_per_m2": 0.81, "work_function_eV": [3.2, 2.35], "mean_tensile_surface_stress_averaged_over_directions_N_per_m": 0.0, "outer_atoms_move_out_from_slab_middle_A": [{"Sr": -0.39}, {"Sr": -0.64}]}, "ground_state": {"method": "r²SCAN", "program": "dft", "energy_above_hull_meV_per_atom": 0, "magnetic_order": "none"}, "notes_on_the_results": {"notes": ["Another cut of this face gives 0.76 J/m², as the mean of its two sides."]}, "run_times": {"this_property": ["The learned potential PET-OMat, first guess at the structure, which DFT may not use (5 atoms): 8 s on 4 vCPUs (AMD EPYC).", "The learned potential PET-OMat, screening and relaxations of candidate slabs, 3 runs (at most 112 atoms): from 29 s (1 face) to 99 s (12 faces) on 16 vCPUs, summing to 2.7 min.", "r²SCAN relaxation in a fixed cell, 5 runs (cell with vacuum): from 30 s (15 atoms, 64 k-points, 6 steps) to 2.2 min (40 atoms, 24 k-points, 5 steps) on 16 vCPUs (AMD EPYC), summing to 6.8 min.", "r²SCAN single point, 7 runs: from 20 s (15 atoms, 144 k-points, cell with vacuum) to 3.2 min (40 atoms, 54 k-points, cell with vacuum) on 16 vCPUs (AMD EPYC), summing to 11 min.", "r²SCAN single point, 3 runs (5 atoms): from 40 s (12×12×12 k-mesh) to 2.9 min (1,656 k-points) on 4 vCPUs (AMD EPYC), summing to 5.7 min.", "Together these used 5.8 vCPU-hours.", "These runs were for 5 cuts of its faces together."]}}